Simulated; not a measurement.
{"formula": "CsBS3O11", "space_group": "P2_1/c", "property": "band gap under pressure", "method": {"name": "r²SCAN, from cells of slightly less and more volume with the shape and atoms relaxed, at 0 K", "program": "dft", "known_error": "In our tests of r²SCAN on nine mostly stiff crystals without moments, the gap's dE/d ln V was on average 1.0 eV from the measured one and its dE/dP 7 meV per GPa, though a soft crystal's error per GPa can be many times that."}, "notes": ["The remaining notes are on the crystal's structure and ground state.", "The gap in r²SCAN is typically 20 to 30% too narrow, by our tests."], "values": {"gap_slope_with_pressure_meV_per_GPa": 107, "gap_slope_with_log_volume_eV": -1.28, "least_direct_gap_slope_with_log_volume_eV": -1.05, "hydrostatic_bulk_modulus_GPa": 12.0}, "structure": {"cell": {"a": 10.475, "b": 11.622, "c": 8.333, "beta": 103.55}, "sites": [["Cs", "4e", 0.2426, 0.132, 0.0592], ["B", "4e", 0.324, 0.7224, 0.9372], ["S", "4e", 0.0751, 0.6539, 0.8037], ["S", "4e", 0.2415, 0.5228, 0.0572], ["S", "4e", 0.4541, 0.6624, 0.7053], ["O", "4e", 0.0424, 0.2177, 0.7064], ["O", "4e", 0.0791, 0.57, 0.6802], ["O", "4e", 0.1019, 0.5921, 0.9827], ["O", "4e", 0.1915, 0.736, 0.8269], ["O", "4e", 0.2411, 0.08, 0.4644], ["O", "4e", 0.2464, 0.5173, 0.2284], ["O", "4e", 0.3406, 0.608, 0.0183], ["O", "4e", 0.3357, 0.6848, 0.5571], ["O", "4e", 0.424, 0.7387, 0.8447], ["O", "4e", 0.4277, 0.2083, 0.8265], ["O", "4e", 0.4479, 0.5434, 0.7446]], "relaxed_in": "r²SCAN", "starting_structure": "a calculated one from the Materials Project"}, "ground_state": {"method": "r²SCAN", "program": "dft", "energy_above_hull_meV_per_atom": 0, "band_gap_eV": 6.7, "magnetic_order": "none"}, "notes_on_the_results": {"notes": ["With 2% less and more volume (steps of 0.02 in ln V), and the shape and atoms relaxed, the pressure changes by +0.26 and −0.22 GPa, which is a bulk modulus of 12.0 GPa. Each 1% of volume changes a by 0.21%, b by 0.62% and c by 0.16%, and the angles too.", "The r²SCAN gap changes by +26 meV when squeezed and by −25 meV when stretched, so dE/d ln V is −1.28 eV and dE/dP is 106.8 meV per GPa.", "The least direct gap changes by +22 meV when squeezed and by −20 meV when stretched, so its dE/d ln V is −1.05 eV and its dE/dP is 87.4 meV per GPa."]}, "run_times": {"this_property": ["r²SCAN relaxation in a fixed cell, 7 runs (64 atoms, 40 k-points): from 87 s (5 steps) to 3.8 min (9 steps) on 16 vCPUs (Intel Xeon), summing to 18 min.", "r²SCAN single point with band energies, 3 runs (64 atoms, 12 k-points): from 20 s to 46 s (both of those: bands at 22 k-points) on 16 vCPUs (Intel Xeon), summing to 1.9 min.", "Together these used 5.2 vCPU-hours."]}}